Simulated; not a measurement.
{"material": "Ir(001) on La₂SiO₅(−101) (X1 oxyorthosilicate structure)", "family": "metal films on oxides and halides", "design": {"metal": "Ir(001)", "substrate": "La2SiO5(-101)"}, "interface": "Ir(001) on La₂SiO₅(−101) (X1 oxyorthosilicate structure)", "metal_structure": "fcc", "model": "A clean film on a clean face, at 0 K. It is strained to a common cell with at least six of its atoms to a layer, and never to a smaller one or a multiple of that, even where the two lattices match, so it usually meets the face at many different sites. The work of adhesion is the work to part them, or twice the metal's surface energy if that is less. The contact angle follows from it by the Young–Dupré equation.", "method": "r²SCAN+rVV10 with PAW at 450 eV, in the DFT code. The learned potential PET-MAD searched for the face's reconstruction and the film's placing, and DFT relaxed the lowest that it found, with the ceramic's lower half held and the film's outer layers rigid. There is no dipole correction. Each material's crystal and surface energy, and an insulator's band edges, were calculated once beforehand, and aren't among this design's timed runs.", "check_against_measurements": {"summary": "The work of adhesion was compared with published wetting, mostly read at second hand (Harding 1970, Ogino 1973, Li 1992, Gladkikh 2015, and others). Nearly all is of liquid drops, whose works were divided by 0.78, the median ratio of the liquids' measured tensions to the calculated surface energies. On 46 pairs, changes were 0.73 J/m² off, against 0.84 for predicting none, but changes of substrate alone were no better than predicting none, and Fe, Co and Ni on silica came out about 1 J/m² too low. So the least change is supported only for a change of metal. A single contact angle, fitted to all pairs, does better, at 0.60. Pairs that reacted in the laboratory were left out, though some are allowed here, such as Ti on MgO. The angle was not scored, and the height and the barrier are unchecked. Three pairs that were found later, on Y₂O₃ and BaTiO₃, were missed by 0.4 to 0.6 J/m², and leave those figures nearly as they are. Only 16 of the listed crystals were compared, so the rest are unchecked, as are films of Sb, Bi and compounds.", "properties": {"work of adhesion": {"bar": "missed, with an error in a change of 0.73 J/m² where at most 0.45 was allowed, and 73% of signs right where 80% were needed", "least_change_taken_as_resolved": "0.8 J/m²"}}, "failed": {"a work of adhesion's change between two substrates": "an error in a change of 0.68 J/m², against a bar of 0.45 and 0.60 for predicting no change"}}, "work_of_adhesion_J_per_m2": 1.38, "work_to_part_J_per_m2": 1.38, "work_to_part_before_sides_relax_J_per_m2": 1.85, "work_to_part_by_PET_MAD_J_per_m2": 0.69, "given_back_as_sides_relax_J_per_m2": {"film": 0.09, "ceramic": 0.38}, "contact_angle_degrees": 128, "metal_surface_energy_J_per_m2": 3.55, "ceramic_surface_energy_mean_of_both_faces_J_per_m2": 0.92, "first_layer_above_highest_ceramic_atom_angstrom": 1.63, "first_layer_to_nearest_ceramic_atom": {"Ir–O": {"least_angstrom": 2.06, "mean_angstrom": 2.81, "film_atoms": 20, "film_atoms_near_the_least": 8, "near_means_within_angstrom": 0.35}, "Ir–La": {"least_angstrom": 2.88, "mean_angstrom": 3.45, "film_atoms": 20, "film_atoms_near_the_least": 3, "near_means_within_angstrom": 0.35}, "Ir–Si": {"least_angstrom": 3.19, "mean_angstrom": 3.92, "film_atoms": 20, "film_atoms_near_the_least": 6, "near_means_within_angstrom": 0.35}}, "in_the_top_angstrom_of_a_cell_of_the_bare_face": "5 O and 2 La", "area_angstrom2": 144.9, "film_principal_strains": [0.0124, -0.0268], "angle_as_laid_between_film_shortest_in_plane_bond_and_face_shortest_repeat_degrees": 46.1, "k_mesh": [4, 2, 1], "electron_barrier_with_HSE06_edges_eV": 3.46, "ceramic_HSE06_gap_on_its_mesh_eV": 6.28, "barrier_range_over_the_middle_atoms_eV": 0.47, "barrier_definition": "The bulk's HSE06 conduction edge, lined up on the electrostatic potential at the slab's middle atoms, less the slab's r²SCAN+rVV10 Fermi level. The range is the span of those atoms' line-ups. That span is between single sites of a thin, relaxed slab, and isn't the mean's error. In 173 test designs the innermost atoms alone moved the mean by at most about 0.25 eV.", "bulk_HSE06_and_r2SCAN_edges_seconds_on_16_CPUs": 377, "crystals": ["La₂SiO₅ is indexed in P21/c, with a = 9.288 Å, b = 7.463 Å, c = 7.031 Å, β = 108.5°, as DFT relaxed it. It started from the Materials Project's entry mp-5152, which PET-MAD relaxed first."], "structure_relaxed_by_PET_MAD": {"cell_angstrom": [[0.0, 7.463, 0.0], [-19.409, 0.0, 0.0], [0.0, 0.0, 30.437]], "elements": ["O", "O", "O", "O", "O", "O", "O", "O", "O", "O", "La", "La", "La", "La", "Si", "Si", "Si", "Si", "La", "La", "La", "La", "O", "O", "O", "O", "O", "O", "O", "O", "O", "O", "O", "O", "O", "O", "O", "O", "O", "O", "O", "O", "La", "La", "La", "La", "Si", "Si", "Si", "Si", "La", "La", "La", "La", "O", "O", "O", "O", "O", "O", "O", "O", "O", "O", "O", "O", "O", "O", "O", "O", "O", "O", "O", "O", "La", "La", "La", "La", "Si", "Si", "Si", "Si", "La", "La", "La", "La", "O", "O", "O", "O", "O", "O", "O", "O", "O", "O", "O", "O", "O", "O", "O", "O", "O", "O", "O", "O", "La", "La", "La", "La", "Si", "Si", "Si", "Si", "La", "La", "La", "La", "O", "O", "O", "O", "O", "O", "O", "O", "O", "O", "Ir", "Ir", "Ir", "Ir", "Ir", "Ir", "Ir", "Ir", "Ir", "Ir", "Ir", "Ir", "Ir", "Ir", "Ir", "Ir", "Ir", "Ir", "Ir", "Ir", "Ir", "Ir", "Ir", "Ir", "Ir", "Ir", "Ir", "Ir", "Ir", "Ir", "Ir", "Ir", "Ir", "Ir", "Ir", "Ir", "Ir", "Ir", "Ir", "Ir", "Ir", "Ir", "Ir", "Ir", "Ir", "Ir", "Ir", "Ir", "Ir", "Ir", "Ir", "Ir", "Ir", "Ir", "Ir", "Ir", "Ir", "Ir", "Ir", "Ir", "Ir", "Ir", "Ir", "Ir", "Ir", "Ir", "Ir", "Ir", "Ir", "Ir", "Ir", "Ir", "Ir", "Ir", "Ir", "Ir", "Ir", "Ir", "Ir", "Ir"], "positions_angstrom": [[-1.15, 0.616, 5.5], [-10.854, 0.616, 5.5], [-4.599, 3.894, 5.762], [-14.304, 3.894, 5.762], [-7.136, 2.738, 5.928], [-16.841, 2.738, 5.928], [-2.465, 5.598, 6.047], [-12.169, 5.598, 6.047], [-7.154, 6.542, 6.165], [-16.858, 6.542, 6.165], [-2.511, 2.685, 6.361], [-12.216, 2.685, 6.361], [-8.574, 0.905, 6.425], [-18.278, 0.905, 6.425], [-1.699, 6.926, 6.542], [-11.404, 6.926, 6.542], [-5.698, 3.066, 6.633], [-15.403, 3.066, 6.633], [-8.412, 4.7, 6.858], [-18.116, 4.7, 6.858], [-4.842, 6.151, 6.825], [-14.547, 6.151, 6.825], [-0.263, 2.878, 7.126], [-9.968, 2.878, 7.126], [-4.922, 1.775, 7.206], [-14.626, 1.775, 7.206], [-0.341, 6.518, 7.402], [-10.046, 6.518, 7.402], [-2.771, 0.322, 7.454], [-12.476, 0.322, 7.454], [-6.142, 4.211, 7.765], [-15.847, 4.211, 7.765], [-2.663, 3.203, 8.635], [-12.368, 3.203, 8.635], [-6.057, 7.144, 8.937], [-15.762, 7.144, 8.937], [-8.469, 0.986, 8.927], [-18.174, 0.986, 8.927], [-3.936, 5.603, 9.116], [-13.64, 5.603, 9.116], [-8.627, 4.664, 9.195], [-18.332, 4.664, 9.195], [-3.975, 1.092, 9.443], [-13.679, 1.092, 9.443], [-0.358, 2.798, 9.576], [-10.063, 2.798, 9.576], [-3.194, 4.318, 9.734], [-12.899, 4.318, 9.734], [-7.126, 0.577, 9.789], [-16.83, 0.577, 9.789], [-0.274, 6.537, 9.946], [-9.979, 6.537, 9.946], [-6.35, 4.889, 10.086], [-16.055, 4.889, 10.086], [-1.666, 0.945, 10.34], [-11.371, 0.945, 10.34], [-6.379, 1.868, 10.385], [-16.083, 1.868, 10.385], [-1.83, 4.703, 10.556], [-11.535, 4.703, 10.556], [-4.241, 3.455, 10.637], [-13.946, 3.455, 10.637], [-7.688, 6.955, 10.896], [-17.392, 6.955, 10.896], [-4.089, 0.51, 11.798], [-13.825, 0.542, 11.901], [-7.587, 4.012, 12.077], [-17.233, 3.999, 12.099], [-0.221, 2.728, 12.157], [-10.02, 2.802, 12.134], [-5.368, 5.574, 12.3], [-15.104, 5.633, 12.381], [-0.418, 6.526, 12.392], [-10.175, 6.535, 12.368], [-5.452, 2.594, 12.661], [-15.13, 2.592, 12.727], [-1.839, 0.955, 12.789], [-11.52, 0.965, 12.795], [-4.661, 6.885, 12.897], [-14.35, 6.903, 13.015], [-8.641, 3.14, 12.971], [-18.293, 3.137, 13.004], [-1.78, 4.667, 13.169], [-11.471, 4.691, 13.17], [-7.9, 6.413, 13.228], [-17.556, 6.344, 13.257], [-3.198, 2.801, 13.591], [-12.85, 2.805, 13.621], [-7.956, 1.787, 13.496], [-17.518, 1.897, 13.675], [-3.31, 6.536, 13.767], [-12.995, 6.518, 13.85], [-5.782, 0.308, 13.684], [-15.391, 0.292, 13.947], [-9.183, 4.258, 14.062], [-18.85, 4.258, 14.065], [-5.97, 3.213, 14.939], [-15.228, 3.177, 15.105], [-9.103, 7.192, 15.273], [-18.659, 7.152, 15.261], [-1.57, 1.087, 15.366], [-11.45, 1.003, 15.471], [-6.918, 5.773, 15.352], [-16.639, 5.51, 15.507], [-1.785, 4.639, 15.535], [-11.566, 4.723, 15.66], [-6.812, 1.111, 15.845], [-16.549, 1.051, 16.063], [-3.273, 2.828, 16.086], [-12.967, 2.824, 16.087], [-6.095, 4.517, 15.911], [-15.813, 4.306, 16.14], [-0.306, 0.506, 16.175], [-9.952, 0.82, 16.115], [-3.21, 6.628, 16.342], [-12.789, 6.569, 16.484], [-9.248, 4.702, 16.424], [-19.052, 4.728, 16.406], [-4.584, 0.961, 16.178], [-14.355, 0.942, 16.93], [-9.157, 2.197, 16.309], [-18.873, 1.6, 17.016], [-4.578, 4.824, 16.311], [-14.471, 4.785, 16.954], [-6.996, 3.971, 17.169], [-16.835, 3.376, 17.036], [-0.888, 6.761, 17.128], [-10.254, 7.448, 17.528], [-14.745, 4.865, 19.136], [-14.744, 8.498, 18.988], [-16.762, 6.662, 19.186], [-18.657, 4.83, 19.305], [-16.708, 10.466, 19.125], [-18.633, 8.588, 19.116], [-20.626, 6.681, 19.165], [-22.562, 4.793, 19.242], [-20.643, 10.46, 19.221], [-22.551, 8.577, 19.233], [-24.452, 6.7, 19.222], [-26.406, 4.794, 19.106], [-24.438, 10.38, 19.259], [-26.409, 8.55, 19.225], [-28.351, 6.678, 19.137], [-30.328, 4.783, 19.244], [-28.395, 10.383, 19.256], [-30.386, 8.582, 19.172], [-12.803, 6.65, 19.335], [-12.797, 10.429, 19.245], [-12.865, 4.797, 21.135], [-12.846, 8.554, 21.106], [-14.807, 6.703, 21.057], [-16.68, 4.81, 21.085], [-14.788, 10.39, 21.01], [-16.696, 8.583, 20.986], [-18.653, 6.746, 21.078], [-20.61, 4.844, 21.092], [-18.655, 10.399, 21.088], [-20.597, 8.546, 21.057], [-22.519, 6.686, 21.075], [-24.497, 4.829, 21.071], [-22.538, 10.415, 21.121], [-24.49, 8.525, 21.106], [-26.472, 6.63, 20.998], [-28.363, 4.807, 21.055], [-26.424, 10.415, 21.08], [-28.35, 8.529, 21.112], [-30.282, 6.673, 21.107], [-30.294, 10.379, 21.096], [-14.778, 4.817, 23.02], [-14.778, 8.548, 23.02], [-16.719, 6.682, 23.02], [-18.66, 4.817, 23.02], [-16.719, 10.414, 23.02], [-18.66, 8.548, 23.02], [-20.601, 6.682, 23.02], [-22.542, 4.817, 23.02], [-20.601, 10.414, 23.02], [-22.542, 8.548, 23.02], [-24.483, 6.682, 23.02], [-26.424, 4.817, 23.02], [-24.483, 10.414, 23.02], [-26.424, 8.548, 23.02], [-28.365, 6.682, 23.02], [-30.306, 4.817, 23.02], [-28.365, 10.414, 23.02], [-30.306, 8.548, 23.02], [-12.837, 6.682, 23.02], [-12.837, 10.414, 23.02], [-12.838, 4.817, 24.937], [-12.838, 8.548, 24.937], [-14.778, 6.682, 24.937], [-16.719, 4.817, 24.937], [-14.778, 10.414, 24.937], [-16.719, 8.548, 24.937], [-18.66, 6.682, 24.937], [-20.601, 4.817, 24.937], [-18.66, 10.414, 24.937], [-20.601, 8.548, 24.937], [-22.542, 6.682, 24.937], [-24.483, 4.817, 24.937], [-22.542, 10.414, 24.937], [-24.483, 8.548, 24.937], [-26.424, 6.682, 24.937], [-28.365, 4.817, 24.937], [-26.424, 10.414, 24.937], [-28.365, 8.548, 24.937], [-30.306, 6.682, 24.937], [-30.306, 10.414, 24.937]]}, "structure_relaxed_by_DFT": {"cell_angstrom": [[0.0, 7.463, 0.0], [-19.409, 0.0, 0.0], [0.0, 0.0, 30.437]], "elements": ["O", "O", "O", "O", "O", "O", "O", "O", "O", "O", "La", "La", "La", "La", "Si", "Si", "Si", "Si", "La", "La", "La", "La", "O", "O", "O", "O", "O", "O", "O", "O", "O", "O", "O", "O", "O", "O", "O", "O", "O", "O", "O", "O", "La", "La", "La", "La", "Si", "Si", "Si", "Si", "La", "La", "La", "La", "O", "O", "O", "O", "O", "O", "O", "O", "O", "O", "O", "O", "O", "O", "O", "O", "O", "O", "O", "O", "La", "La", "La", "La", "Si", "Si", "Si", "Si", "La", "La", "La", "La", "O", "O", "O", "O", "O", "O", "O", "O", "O", "O", "O", "O", "O", "O", "O", "O", "O", "O", "O", "O", "La", "La", "La", "La", "Si", "Si", "Si", "Si", "La", "La", "La", "La", "O", "O", "O", "O", "O", "O", "O", "O", "O", "O", "Ir", "Ir", "Ir", "Ir", "Ir", "Ir", "Ir", "Ir", "Ir", "Ir", "Ir", "Ir", "Ir", "Ir", "Ir", "Ir", "Ir", "Ir", "Ir", "Ir", "Ir", "Ir", "Ir", "Ir", "Ir", "Ir", "Ir", "Ir", "Ir", "Ir", "Ir", "Ir", "Ir", "Ir", "Ir", "Ir", "Ir", "Ir", "Ir", "Ir", "Ir", "Ir", "Ir", "Ir", "Ir", "Ir", "Ir", "Ir", "Ir", "Ir", "Ir", "Ir", "Ir", "Ir", "Ir", "Ir", "Ir", "Ir", "Ir", "Ir", "Ir", "Ir", "Ir", "Ir", "Ir", "Ir", "Ir", "Ir", "Ir", "Ir", "Ir", "Ir", "Ir", "Ir", "Ir", "Ir", "Ir", "Ir", "Ir", "Ir"], "positions_angstrom": [[-1.15, 0.616, 5.5], [-10.854, 0.616, 5.5], [-4.599, 3.894, 5.762], [-14.304, 3.894, 5.762], [-7.136, 2.738, 5.928], [-16.841, 2.738, 5.928], [-2.465, 5.598, 6.047], [-12.169, 5.598, 6.047], [-7.154, 6.542, 6.165], [-16.858, 6.542, 6.165], [-2.511, 2.685, 6.361], [-12.216, 2.685, 6.361], [-8.574, 0.905, 6.425], [-18.278, 0.905, 6.425], [-1.699, 6.926, 6.542], [-11.404, 6.926, 6.542], [-5.698, 3.066, 6.633], [-15.403, 3.066, 6.633], [-8.412, 4.7, 6.858], [-18.116, 4.7, 6.858], [-4.842, 6.151, 6.825], [-14.547, 6.151, 6.825], [-0.263, 2.878, 7.126], [-9.968, 2.878, 7.126], [-4.922, 1.775, 7.206], [-14.626, 1.775, 7.206], [-0.341, 6.518, 7.402], [-10.046, 6.518, 7.402], [-2.771, 0.322, 7.454], [-12.476, 0.322, 7.454], [-6.142, 4.211, 7.765], [-15.847, 4.211, 7.765], [-2.663, 3.203, 8.635], [-12.368, 3.203, 8.635], [-6.057, 7.144, 8.937], [-15.762, 7.144, 8.937], [-8.469, 0.986, 8.927], [-18.174, 0.986, 8.927], [-3.936, 5.603, 9.116], [-13.64, 5.603, 9.116], [-8.627, 4.664, 9.195], [-18.332, 4.664, 9.195], [-3.975, 1.092, 9.443], [-13.679, 1.092, 9.443], [-0.358, 2.798, 9.576], [-10.063, 2.798, 9.576], [-3.194, 4.318, 9.734], [-12.899, 4.318, 9.734], [-7.126, 0.577, 9.789], [-16.83, 0.577, 9.789], [-0.274, 6.537, 9.946], [-9.979, 6.537, 9.946], [-6.35, 4.889, 10.086], [-16.055, 4.889, 10.086], [-1.666, 0.945, 10.34], [-11.371, 0.945, 10.34], [-6.379, 1.868, 10.385], [-16.083, 1.868, 10.385], [-1.83, 4.703, 10.556], [-11.535, 4.703, 10.556], [-4.241, 3.455, 10.637], [-13.946, 3.455, 10.637], [-7.688, 6.955, 10.896], [-17.392, 6.955, 10.896], [-4.099, 0.498, 11.803], [-13.824, 0.527, 11.895], [-7.573, 4.006, 12.084], [-17.217, 3.984, 12.102], [-0.21, 2.703, 12.15], [-10.006, 2.784, 12.141], [-5.4, 5.569, 12.326], [-15.109, 5.611, 12.392], [-0.417, 6.525, 12.389], [-10.166, 6.544, 12.377], [-5.463, 2.571, 12.646], [-15.121, 2.578, 12.703], [-1.844, 0.939, 12.76], [-11.52, 0.958, 12.774], [-4.664, 6.873, 12.905], [-14.346, 6.885, 13.006], [-8.628, 3.135, 12.974], [-18.281, 3.117, 12.995], [-1.759, 4.651, 13.13], [-11.453, 4.681, 13.144], [-7.872, 6.411, 13.222], [-17.545, 6.324, 13.236], [-3.192, 2.796, 13.573], [-12.834, 2.807, 13.627], [-7.927, 1.799, 13.524], [-17.5, 1.885, 13.678], [-3.303, 6.511, 13.759], [-12.987, 6.504, 13.842], [-5.769, 0.301, 13.717], [-15.38, 0.278, 13.948], [-9.176, 4.26, 14.059], [-18.848, 4.246, 14.046], [-5.878, 3.202, 14.973], [-15.215, 3.174, 15.087], [-9.062, 7.237, 15.294], [-18.644, 7.155, 15.245], [-1.565, 1.082, 15.342], [-11.433, 1.014, 15.463], [-6.924, 5.744, 15.37], [-16.639, 5.508, 15.492], [-1.778, 4.632, 15.506], [-11.562, 4.739, 15.642], [-6.795, 1.12, 15.891], [-16.554, 1.056, 16.011], [-3.297, 2.836, 15.998], [-12.952, 2.85, 16.066], [-6.079, 4.506, 15.937], [-15.814, 4.296, 16.113], [-0.297, 0.505, 16.15], [-9.941, 0.849, 16.121], [-3.177, 6.613, 16.293], [-12.807, 6.587, 16.41], [-9.228, 4.766, 16.389], [-19.031, 4.733, 16.37], [-4.569, 0.935, 16.224], [-14.377, 0.945, 16.923], [-9.169, 2.236, 16.371], [-18.871, 1.603, 17.003], [-4.583, 4.841, 16.4], [-14.483, 4.788, 16.946], [-7.004, 3.933, 17.173], [-16.84, 3.362, 17.009], [-0.878, 6.759, 17.11], [-10.242, 7.457, 17.529], [-14.74, 4.842, 19.099], [-14.743, 8.505, 18.986], [-16.756, 6.67, 19.16], [-18.671, 4.823, 19.281], [-16.723, 10.463, 19.09], [-18.633, 8.584, 19.091], [-20.637, 6.68, 19.136], [-22.568, 4.799, 19.202], [-20.64, 10.451, 19.191], [-22.557, 8.57, 19.189], [-24.483, 6.696, 19.187], [-26.421, 4.794, 19.089], [-24.47, 10.374, 19.218], [-26.418, 8.532, 19.197], [-28.338, 6.661, 19.1], [-30.328, 4.781, 19.208], [-28.404, 10.373, 19.193], [-30.411, 8.572, 19.138], [-12.821, 6.65, 19.293], [-12.818, 10.42, 19.223], [-12.873, 4.796, 21.074], [-12.858, 8.546, 21.05], [-14.811, 6.695, 21.008], [-16.691, 4.809, 21.026], [-14.799, 10.393, 20.976], [-16.717, 8.575, 20.962], [-18.657, 6.737, 21.024], [-20.62, 4.833, 21.041], [-18.665, 10.394, 21.034], [-20.609, 8.544, 21.015], [-22.538, 6.683, 21.018], [-24.503, 4.821, 21.022], [-22.55, 10.41, 21.064], [-24.498, 8.528, 21.052], [-26.474, 6.629, 20.984], [-28.379, 4.804, 21.009], [-26.442, 10.41, 21.016], [-28.357, 8.528, 21.057], [-30.292, 6.672, 21.039], [-30.296, 10.376, 21.046], [-14.788, 4.812, 22.974], [-14.788, 8.543, 22.974], [-16.729, 6.677, 22.974], [-18.67, 4.812, 22.974], [-16.729, 10.409, 22.974], [-18.67, 8.543, 22.974], [-20.61, 6.677, 22.974], [-22.551, 4.812, 22.974], [-20.61, 10.409, 22.974], [-22.551, 8.543, 22.974], [-24.492, 6.677, 22.974], [-26.433, 4.812, 22.974], [-24.492, 10.409, 22.974], [-26.433, 8.543, 22.974], [-28.374, 6.677, 22.974], [-30.315, 4.812, 22.974], [-28.374, 10.409, 22.974], [-30.315, 8.543, 22.974], [-12.847, 6.677, 22.974], [-12.847, 10.409, 22.974], [-12.847, 4.812, 24.892], [-12.847, 8.543, 24.892], [-14.788, 6.677, 24.892], [-16.729, 4.812, 24.892], [-14.788, 10.409, 24.892], [-16.729, 8.543, 24.892], [-18.67, 6.677, 24.892], [-20.61, 4.812, 24.892], [-18.67, 10.409, 24.892], [-20.61, 8.543, 24.892], [-22.552, 6.677, 24.892], [-24.492, 4.812, 24.892], [-22.552, 10.409, 24.892], [-24.492, 8.543, 24.892], [-26.433, 6.677, 24.892], [-28.374, 4.812, 24.892], [-26.433, 10.409, 24.892], [-28.374, 8.543, 24.892], [-30.315, 6.677, 24.892], [-30.315, 10.409, 24.892]]}, "notes_on_the_results": {"warnings": ["The ceramic's top, from which the height is taken, is at its highest O, and 0.30 Å above the bare face's. Of the atoms in its outer 1 Å, 5 of 10 O have risen by 0.16 to 0.37 Å, 1 of 4 La has risen by 0.11 Å and 4 of 10 O have sunk by 0.12 to 0.39 Å. The rest have kept their heights within 0.1 Å."]}, "run_times": ["search of a film's placings with PET-MAD (208 atoms): 279 s on 16 vCPUs (AMD EPYC).", "r²SCAN+rVV10 relaxation of a slab (208 atoms): 935 s on 60 vCPUs (AMD EPYC).", "r²SCAN+rVV10 relaxation of a slab, 4 runs (80 to 128 atoms): 89 to 1,400 s each on 16 vCPUs (AMD EPYC, Intel Xeon).", "r²SCAN+rVV10 levels of a slab (208 atoms): 188 s on 60 vCPUs (Intel Xeon)."]}